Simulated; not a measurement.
{"formula": "CaRhPtGa2", "space_group": "P4/nmm", "property": "Bader charges", "method": {"name": "r²SCAN, with Bader's analysis of the density", "program": "our DFT code", "known_error": "In our tests on over 100 crystals, our DFT code's and VASP's mean charges of an element differed by 0.01 e in the median, and by about 0.3 e at most, in perchlorates, where our DFT code's match a calculation with all the electrons."}, "notes": ["Sites are numbered by element in the order of the structure's list, and are given only where an element's atoms differ by 0.05 e or more.", "A Bader charge is not an oxidation state: in a salt it's usually smaller, and in an alloy it also counts how the atoms share the space.", "Our own script averages the atoms' charges, and gives any maximum of the density on a bond between two like atoms of a non-metal or metalloid to those atoms.", "Electrons between the atoms, as in an electride, count as an atom's unless the density has a maximum there.", "The values leave out spin–orbit coupling."], "values": {"mean_charges_e": {"Ca": 1.46, "Rh": -0.84, "Pt": -1.48, "Ga": 0.43}, "charges_of_unlike_sites_e": {"Ga1": 0.55, "Ga2": 0.32}, "mean_basin_volumes_Å3": {"Ca": 13.7, "Rh": 21.2, "Pt": 27.8, "Ga": 14.8}}, "structure": {"origin_choice": 2, "cell": {"a": 4.29, "c": 10.025}, "sites": [["Ca", "2c", 0.25, 0.25, 0.2353], ["Rh", "2a", 0.75, 0.25, 0], ["Pt", "2c", 0.25, 0.25, 0.6324], ["Ga", "2b", 0.75, 0.25, 0.5], ["Ga", "2c", 0.25, 0.25, 0.8809]], "relaxed_in": "r²SCAN", "starting_structure": "a calculated one from the Open Quantum Materials Database"}, "ground_state": {"method": "r²SCAN", "program": "our DFT code", "energy_above_hull_meV_per_atom": 0, "magnetic_order": "none"}, "run_times": {"this_property": ["Our DFT code, r²SCAN single point with Bader charges (10 atoms, 486 k-points): 34 s on 4 vCPUs (AMD EPYC)."]}}